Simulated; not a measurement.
{"formula": "Mg2Sn", "space_group": "Fm-3m", "property": "the elastic constants, and the bulk, shear and Young's moduli", "method": {"name": "small strains, starting from the crystal as relaxed in rVV10", "program": "VASP 6.6.1", "run_in": "rVV10", "as_run": ["VASP strained the relaxed crystal, in rVV10."], "in_general": "The cell is strained slightly along each independent direction, its atoms are relaxed, and the elastic constants are read from the stresses, in the ground state's own method and magnetic order. The moduli are Hill's means for a dense polycrystal at 0 K. They say how a perfect crystal gives at first, and nothing of when it yields or breaks. Our DFT code, VASP or ABINIT gives the forces and stresses, and our own scripts fit the constants to them. Outside our DFT code they also relax the atoms, and they correct VASP's stress for its cutoff."}, "notes": ["VASP strained the relaxed crystal, in rVV10."], "values": {"bulk_modulus_in_GPa": 39, "shear_modulus_in_GPa": 26, "Young's_modulus_in_GPa": 63}, "structure": {"cell": {"a": 6.836}, "sites": [["Mg", "8c", 0.25, 0.25, 0.25], ["Sn", "4a", 0, 0, 0]], "relaxed_in": "rVV10", "starting_structure": "a measured one from the Crystallography Open Database"}, "notes_on_the_results": {"notes": ["Elastic constants in GPa (atoms relaxed under strains of about 2%): C₁₁ = 66.3, C₁₂ = 25.5, C₄₄ = 29.7.", "A polycrystal, by Hill's mean: bulk modulus 39.1 GPa, shear modulus 25.5 GPa, Young's modulus 62.9 GPa, Poisson's ratio 0.23."]}, "run_times": {"this_calculation": ["The learned potential PET-OMat, finite-difference Hessian to precondition DFT's relaxation, 2 runs (3 atoms): 14 to 15 s each on 4 vCPUs (AMD EPYC).", "VASP, rVV10 relaxation in a fixed cell for the elastic constants, 2 runs (3 atoms, 15×15×15 k-mesh, 3 steps): 5.5 to 7.5 min each on 16 vCPUs (AMD EPYC).", "Together these used 3.5 vCPU-hours."]}}